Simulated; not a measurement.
{"step": "CHNH* → CH* + NH*", "face": "Cu(111)", "about": "Part of a network of reactions for the thermal atomic layer deposition of Cu on itself. The slab was cut from the crystal at rev-vdW-DF2's lattice (a = 3.608 Å), and is 6.2 Å thick, with its lowest 50% of atoms held. In rev-vdW-DF2's tests of this slab with Cl, CO and an adatom, a finer k-mesh than the energies' moved an energy of adsorption by up to 0.02 eV (1.4%), a wider cell (where the site was the same) by 0.03 eV (2.2%), and more held layers by 0.04 eV (3.0%), where the percentages are of those energies' mean size.", "method": "Plane-wave PAW DFT in our DFT code. rev-vdW-DF2 made the structures and vibrations, from starts that learned potentials proposed, and r²SCAN+rVV10, optB88-vdW and RPBE are single points on those structures. optB88-vdW is close kin to rev-vdW-DF2, so their agreement shows little, and RPBE has no dispersion, so it binds large fragments too weakly. A star marks what is adsorbed. Each fragment is alone in its cell on a clean face, where a film that grows is crowded and rough. Energies are electronic, with no zero-point energy unless they say so. The slab is Cu64, with its lowest 32 atoms held, in a cell of 0.90 nm² by 22.5 Å, with a dipole correction. Its k-mesh is 2×2 shifted for structures and 4×4 shifted for energies, which are extrapolated from a Gaussian smearing of 0.2 eV. Each energy had a search for lower electronic states. rev-vdW-DF2's also tested for a magnet, and the other methods have spin only where it found one. Wavenumbers are with the slab held still, so by the reduced mass the stretch of a bond to one of its atoms is too low, by up to about half where that atom is much the lighter. Reactants and products are each at their lowest found, and apart, from runs that aren't among those timed here. Atoms count as bonded within 1.22 times the sum of their covalent radii plus 0.1 Å, and hollows of different stacking aren't told apart.", "search": "The learned potential PET-MAD began 18 scans and 40 guesses with the bonds half made, and refined the lowest, which it also tried at 24 other places. Another learned potential climbed from 32 copies of the lowest tops. DFT tried 2 of the lowest paths, and a lower one may exist. Moves between sites and conformers are taken to be faster than the step. One calculator jumped between all these structures, which is the likely cause of any warning on its trajectory's energy.", "known_errors": ["Against 15 barriers of small molecules on Ru, Rh, Ir and NiAl, derived from measurements (three are those of functionals that match molecular beams, one of them RPBE), the mean absolute error was 0.41 eV (46% of the mean size) in rev-vdW-DF2, 0.50 (55%) in r²SCAN+rVV10, 0.35 (39%) in optB88-vdW and 0.16 (18%) in RPBE. On average rev-vdW-DF2 put the 7 from the gas 0.56 eV (77%) too low, the 5 splittings on the surface 0.29 eV (31%) too low and the 3 recombinations 0.28 eV (22%) too high. In rev-vdW-DF2, 29 differences between them of over 0.2 eV (0.87 on average) were 58% off, and 86% had the right sign. So rev-vdW-DF2 missed our pass mark (0.2 eV and 25%, with differences under 50% off and 85% right in sign). RPBE met it. Trends between faces are barely tested. No measured case had a halogen, a precursor or a large ligand, or was on Mo or a silicide.", "A random 162 steps were searched again on PET-MAD alone, about three times as hard and from another seed. In rev-vdW-DF2 its top was over 0.1 eV lower (about 14% of a typical barrier) in 24, and that much higher in 11. Only 10 of the lower ones were converged saddles that lead to the products, and those were at most 0.5 eV lower.", "As a test of the program alone, VASP made r²SCAN+rVV10 single points on the same structures for 1099 steps of smaller fragments without spin. Its barriers differed from our DFT code's by a mean 0.004 eV (0.6% of their mean size), and by at most 0.03."], "outcome": "The top is a saddle that was converged on DFT's forces, with a negative curvature along its mode. DFT relaxations from its two sides gave the structures before and after it. Those could stop at 0.05 eV/Å, so either may be a shelf and no true minimum.", "top_above_the_reactants_eV": {"rev-vdW-DF2": 1.52, "r²SCAN+rVV10": 1.43, "optB88-vdW": 1.56, "RPBE": 1.69, "range": "0.26 eV, 17% of their mean size (0.13 eV without RPBE)"}, "reaction_energy_eV": {"rev-vdW-DF2": 0.78, "r²SCAN+rVV10": 0.63, "optB88-vdW": 0.81, "RPBE": 0.89, "range": "0.26 eV, 33% of their mean size (0.18 eV without RPBE)", "signs": "agree"}, "rates": {"about": "By transition-state theory, at kT/h over the highest in free energy of the top and the two sides, with no tunnelling, diffusion or count of equivalent paths. Where two fragments meet, a constant is per site, and is to be multiplied by both coverages. The adsorbate's atoms vibrate harmonically on a rigid slab, with imaginary modes and those under 50 cm⁻¹ raised to that, which understates the entropy of what is loosely bound.", "°C": [200, 300, 400], "forward": {"rev-vdW-DF2_zero_point_change_to_the_top_eV": -0.08, "rev-vdW-DF2_prefactor_over_the_top_at_300_°C_per_s": "1.3e+12", "log10_rate_constant_per_s": {"rev-vdW-DF2": [-3.2, -0.5, 1.4], "r²SCAN+rVV10": [-2.3, 0.2, 2.0], "optB88-vdW": [-3.7, -0.9, 1.1], "RPBE": [-5.0, -2.0, 0.1], "range": [2.7, 2.2, 1.9], "range_without_RPBE": [1.4, 1.1, 0.9]}}, "backward": {"rev-vdW-DF2_zero_point_change_to_the_top_eV": 0.0, "rev-vdW-DF2_prefactor_over_the_top_at_300_°C_per_s": "8.6e+12", "log10_rate_constant_per_s": {"rev-vdW-DF2": [5.1, 6.5, 7.4], "r²SCAN+rVV10": [4.4, 5.9, 7.0], "optB88-vdW": [4.9, 6.3, 7.3], "RPBE": [4.4, 5.9, 7.0], "range": [0.7, 0.6, 0.4], "range_without_RPBE": [0.7, 0.6, 0.4]}}}, "in_rev-vdW-DF2": {"apart": {"CHNH*": "C to 2 Cu; N to 1 Cu", "CH*": "C to 3 Cu", "NH*": "N to 3 Cu"}, "along_the_path": {"before": {"eV_against_the_top_on_the_structures_mesh": -1.66, "parting_C1–N3_Å": 1.31, "bonded": "C to 2 Cu; N to 1 Cu"}, "top": {"eV_against_the_top_on_the_structures_mesh": 0.0, "parting_C1–N3_Å": 2.08, "bonded": "C to 3 Cu; N to 3 Cu"}, "after": {"eV_against_the_top_on_the_structures_mesh": -0.46, "parting_C1–N3_Å": 3.49, "bonded": "C to 4 Cu; N to 3 Cu"}}, "at_the_top": {"bonds_to_the_slab_Å": {"C1–Cu(s)": [1.9, 1.92, 2.07], "N3–Cu(s)": [1.92, 1.93, 2.01]}, "own_bonds_Å": {"C1–H2": 1.1, "N3–H4": 1.02}, "bader_charge_e": -1.01, "bader_charges_e": {"C1": -0.45, "H2": 0.07, "N3": -1.01, "H4": 0.37}, "work_function_eV": {"clean": 5.02, "with_it": 4.6}, "d_band_centre_of_the_bonded_atoms_when_clean_eV": -2.44, "largest_move_of_a_slab_atom_Å": 0.26, "wavenumbers_cm-1": "354i 223 387 441 459 500 601 647 839 897 3027 3386", "structure_Å": "C1 0.00 0.00 1.25; H2 0.00 -0.07 2.34; N3 1.14 1.73 1.24; H4 1.34 1.74 2.25; Cu(s) -0.01 -1.74 0.13; Cu(s) -1.40 0.44 0.05; Cu(s) 1.48 0.25 0.04; Cu(s) -0.12 2.67 0.13; Cu(s) 2.55 2.61 0.10"}}, "run_times": ["a search for a fragment's poses with the learned potential PET-MAD (68 atoms): 124 s on 16 vCPUs (Intel Xeon).", "a search for a step's saddles with the learned potential PET-MAD (68 atoms): 544 s on 16 vCPUs (Intel Xeon).", "rev-vdW-DF2 search for a saddle and its ends in our DFT code, with the learned potential PET-MAD choosing the steps (68 atoms): 606 s on 16 vCPUs (AMD EPYC).", "rev-vdW-DF2 relaxation of a slab in our DFT code (64 atoms): 33 s on 16 vCPUs (AMD EPYC).", "rev-vdW-DF2 single point on a slab in our DFT code, with a search for lower electronic states, 3 runs (64 to 68 atoms): 61 to 339 s each on 16 vCPUs (AMD EPYC, Intel Xeon).", "r²SCAN+rVV10 single point on a slab in our DFT code, with a search for lower electronic states, 2 runs (64 to 68 atoms): 156 to 203 s each on 16 vCPUs (AMD EPYC).", "optB88-vdW single point on a slab in our DFT code, with a search for lower electronic states, 2 runs (64 to 68 atoms): 51 to 338 s each on 16 vCPUs (AMD EPYC, Intel Xeon).", "RPBE single point on a slab in our DFT code, with a search for lower electronic states, 2 runs (64 to 68 atoms): 42 to 157 s each on 16 vCPUs (AMD EPYC, Intel Xeon).", "searches for saddles and their ends with a learned potential, and not DFT (68 atoms): 12 s on one shared H100.", "rev-vdW-DF2 force constants of an adsorbate by finite differences in our DFT code (68 atoms): 451 s on 16 vCPUs (Intel Xeon)."]}